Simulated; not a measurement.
{"formula": "Sr6PtAu3", "space_group": "P2_1/c", "property": "Mössbauer parameters", "of": {"nucleus": "197Au"}, "method": {"name": "r²SCAN", "program": "dft", "known_error": "Those of linear gold(I) were 11 to 38% too small, and those of square-planar gold(III) up to 1.9 mm/s off, most of all where the measured one is near zero."}, "notes": ["Spin–orbit coupling is left out, which can move the gradients at and beside Pt and Au. In our tests it moved some heavy elements' by next to nothing, and Bi's in Bi₂Se₃ by over half.", "The line was fitted to shifts from −1.47 to +2.45 mm/s, so one outside that range may be further off."], "values": {"sites": {"Au1": {"isomer_shift_mm_per_s": null, "quadrupole_splitting_mm_per_s": 0.63, "Vzz_1e21_V_per_m2": 5.74, "asymmetry": 0.51, "Vzz_axis": "towards a neighbouring Sr"}, "Au2": {"isomer_shift_mm_per_s": null, "quadrupole_splitting_mm_per_s": -0.96, "Vzz_1e21_V_per_m2": -8.26, "asymmetry": 0.76, "Vzz_axis": "at 59° to its shortest bond (to Sr)"}}}, "structure": {"cell": {"a": 7.579, "b": 8.253, "c": 13.37, "beta": 123.4}, "sites": [["Sr", "4e", 0.088, 0.0523, 0.2449], ["Sr", "4e", 0.2399, 0.686, 0.0741], ["Sr", "4e", 0.3901, 0.1744, 0.0694], ["Pt", "2a", 0, 0, 0], ["Au", "2d", 0.5, 0, 0.5], ["Au", "4e", 0.3026, 0.1074, 0.7545]], "relaxed_in": "r²SCAN", "starting_structure": "a calculated one from the Alexandria database"}, "ground_state": {"method": "r²SCAN", "program": "dft", "energy_above_hull_meV_per_atom": 36, "magnetic_order": "none"}, "notes_on_the_results": {"notes": ["The parameters are for atoms at rest. Velocities are for the γ ray of 77.3 keV. The splitting has the sign of eQVzz, for the ground level's tabulated quadrupole moment Q of +547 mb (Stone, IAEA, INDC(NDS)-0833, 2021). A site's number counts its element's sites in the structure's order.", "At Au1 the isomer shift comes out as +8.98 mm/s.", "At Au2 the isomer shift comes out as +7.04 mm/s.", "By Löwdin's projections in the DFT code, Au1's d orbitals hold 9.69 electrons, and dxy + dx²−y² − (dxz + dyz)/2 − dz² is 0.00, with z along the axis of Vzz; Au2's d orbitals hold 9.73 electrons, and dxy + dx²−y² − (dxz + dyz)/2 − dz² is −0.01, with z along the axis of Vzz. These counts move charge from anions to cations, so they compare only between sites with like neighbours, and to about 0.03 electron. A positive imbalance makes Vzz more positive, but uneven p orbitals, which aren't counted, often outweigh it.", "The isomer shift is against a source in Pt, from the density at the nucleus by a straight line that is fitted to the measured shifts of 12 sites. It misses those by nearly a fifth of their range, so the shift isn't given as a value."]}, "run_times": {"this_property": ["r²SCAN single point with electric field gradients (20 atoms, 294 k-points): 1.8 min on 16 vCPUs (Intel Xeon).", "r²SCAN single point with electric field gradients on a coarser k-mesh as a check (20 atoms, 140 k-points): 3.9 min on 4 vCPUs (Intel Xeon).", "r²SCAN single point (20 atoms, 140 k-points): 50 s on 16 vCPUs (Intel Xeon).", "Together these used 58 vCPU-minutes."]}}